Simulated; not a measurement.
{"material": "amorphous As₃₉Ge₆Te₅₅", "family": "selector and phase-change alloys", "design": {"base": "Te", "second": "As", "second_percent": 39, "third": "Ge", "third_percent": 6, "fourth": null, "fourth_percent": 0}, "nominal_atomic_percent": {"As": 39.0, "Ge": 6.0, "Te": 55.0}, "method": "One cell of this glass, which learned potentials quenched from the melt and DFT then relaxed. One cell's values scatter about the glass's. The melts were cooled under a load, which was chosen to bring six trial glasses near their measured densities. So fast a quench leaves more disorder than a real glass has, and the composition may really crystallise or unmix. VASP then calculated the cells in r²SCAN+rVV10 at one k-point, without spin. A cell counts as relaxed if no force is over 0.15 eV/Å. A learned potential proposes how the ions follow a strain or a field, and directions in which it slides are pinned. That can leave one cell's modulus a fifth too high. The moduli are Voigt's averages, an upper bound. Neighbours are counted within 0.4 Å of the sum of their covalent radii but not across four-membered rings, and their means are over the atoms. The mean bond length averages each kind of bond's median. The formation energy is from the elements' crystals and molecules, whose runs had their own cutoff and k-meshes, with no correction. The electrons' responses are plain r²SCAN's. The spectrum is of independent electrons on a finer mesh, with the empty bands raised by HSE06's shift. Tauc's line is fitted where α is 100,000 to 400,000 per cm. The index is at 1550 nm, from that spectrum alone. The index leaves out the defects' absorption, below the Tauc gap or under 0.25 eV in r²SCAN. A nearly gapless cell's index can be a fifth from the others'.", "check_against_measurements": {"summary": "Against measurements on chalcogenide films and glasses, this method's mean error, and its root-mean-square error in a change, were: density 3% low and 4% (32 cases, and 1 with no value); Young's modulus 14% low and 20% (32 cases); index 7% high and 11% (18 cases); dielectric constant κ 4% high and 24% (8 cases, and 2 with no value); Tauc gap 22% low and 29% (27 cases). Over amorphous materials of all sorts, they were 1% high and 2% for 50 bond lengths, and 1% high and 13% for 53 coordination numbers. Between like materials the Tauc gap did no better than predicting no change. There were too few cases to judge dielectric constant κ. No formation energy or thermal conductivity was compared.", "properties": {"density": {"bar": "met", "least_change_taken_as_resolved": "10%"}, "Young's modulus": {"bar": "missed, with an error in a change of 20%, against a bar of 13% and 44% for predicting no change", "least_change_taken_as_resolved": "22%"}, "refractive index": {"bar": "missed, with an error in a change of 11%, against a bar of 3.5% and 22% for predicting no change", "least_change_taken_as_resolved": "13%"}, "mean bond length": {"bar": "missed, with an error in a change of 2.7% among films, against a bar of 2% and 22% for predicting no change", "least_change_taken_as_resolved": "4%"}, "mean coordination number": {"bar": "missed, with an error in a change of 13% (15% among films), against a bar of 10% and 69% for predicting no change", "least_change_taken_as_resolved": "17%"}}, "failed": {"Tauc gap, between like materials": "an error in a change of 29%, against a bar of 9% and 24% for predicting no change"}}, "atoms_in_the_cell": {"As": 38, "Ge": 6, "Te": 54}, "density_g_per_cm3": 5.4, "youngs_modulus_gpa": 22.088, "mean_coordination": 2.592, "mean_bond_length_angstrom": 2.648, "formation_energy_ev_per_atom": 0.103, "refractive_index": 4.619, "tauc_gap_ev": 0.599, "bulk_modulus_gpa": 16.402, "shear_modulus_gpa": 8.658, "hse06_gap_between_levels_at_gamma_ev": 0.612, "failures": ["It gave no response to a field. Its ε∞ was very uneven or far too large, as a level in the gap can make it, and is left out."], "structure_from_the_learned_potential": {"cubic_cell_side_angstrom": 14.528, "positions_angstrom": {"As": [[4.476, 2.002, 13.99], [10.347, 12.22, 7.296], [4.829, 4.074, 7.486], [10.384, 14.003, 12.898], [3.01, 7.078, 13.908], [8.456, 2.667, 7.548], [12.132, 14.261, 11.156], [6.006, 8.377, 5.697], [10.53, 6.182, 7.989], [10.179, 5.511, 5.587], [4.775, 0.393, 12.076], [3.291, 4.54, 1.843], [12.172, 4.342, 7.946], [0.574, 12.922, 6.824], [3.893, 13.292, 2.351], [12.941, 11.992, 11.757], [5.375, 1.797, 8.323], [9.943, 1.882, 1.029], [2.569, 5.001, 12.583], [2.137, 2.973, 3.342], [6.262, 9.908, 3.749], [2.51, 8.494, 10.542], [9.695, 6.629, 0.469], [10.673, 8.964, 12.156], [8.049, 3.739, 13.67], [6.473, 7.731, 0.802], [10.62, 3.211, 6.411], [11.659, 5.164, 0.987], [1.364, 4.452, 5.157], [12.608, 5.607, 4.994], [9.382, 11.878, 12.186], [3.245, 5.983, 5.565], [11.06, 10.911, 10.624], [8.117, 4.909, 1.344], [14.444, 2.984, 10.963], [10.096, 3.904, 2.469], [13.443, 12.767, 3.737], [14.482, 12.231, 1.472]], "Ge": [[12.146, 12.998, 14.483], [8.035, 9.487, 6.574], [2.796, 6.047, 10.34], [7.96, 13.156, 10.613], [4.566, 9.737, 7.157], [5.791, 9.949, 9.351]], "Te": [[11.245, 2.818, 13.509], [8.114, 8.209, 2.86], [4.303, 12.191, 6.338], [10.948, 10.959, 1.283], [8.755, 6.113, 12.552], [0.738, 14.43, 4.652], [5.519, 4.237, 13.095], [11.711, 3.212, 10.258], [6.463, 0.259, 4.78], [9.487, 13.315, 3.384], [4.884, 5.606, 3.597], [1.343, 8.835, 12.877], [7.349, 0.931, 11.662], [1.694, 13.885, 12.644], [7.073, 4.489, 6.165], [9.642, 14.193, 8.925], [1.135, 10.008, 1.684], [11.307, 14.147, 5.811], [7.565, 9.542, 13.757], [7.931, 12.097, 6.21], [13.816, 0.988, 12.948], [1.772, 8.058, 4.816], [13.831, 7.683, 9.794], [2.962, 11.277, 3.873], [7.174, 11.86, 0.627], [1.477, 6.419, 1.424], [2.123, 8.854, 7.481], [11.606, 6.693, 11.228], [14.375, 3.196, 2.004], [4.535, 8.987, 2.037], [4.458, 12.209, 0.043], [11.604, 0.187, 2.144], [1.503, 2.763, 7.171], [5.635, 12.531, 9.674], [6.706, 1.158, 0.605], [13.198, 14.352, 7.929], [8.209, 9.027, 9.13], [14.499, 4.835, 12.777], [12.098, 8.311, 7.452], [0.792, 5.156, 8.822], [0.162, 11.213, 9.927], [5.22, 5.852, 9.408], [12.33, 9.132, 14.175], [13.893, 10.937, 5.558], [4.087, 1.236, 6.053], [12.404, 7.032, 2.815], [10.191, 8.97, 5.263], [4.895, 8.909, 11.564], [8.693, 3.977, 9.754], [6.583, 2.44, 3.092], [1.655, 14.264, 1.342], [3.52, 1.87, 10.185], [1.699, 13.576, 9.866], [12.756, 3.004, 4.226]]}}, "structure_relaxed_by_dft": {"cubic_cell_side_angstrom": 14.625, "positions_angstrom": {"As": [[4.269, 2.319, 14.126], [10.403, 12.193, 7.289], [4.799, 4.273, 7.631], [10.579, 13.72, 13.177], [2.999, 7.267, 14.106], [8.327, 2.544, 7.583], [12.383, 14.138, 11.527], [5.969, 8.397, 5.842], [10.52, 6.14, 7.979], [10.248, 5.32, 5.615], [4.342, 0.591, 12.281], [3.341, 4.61, 1.903], [12.174, 4.323, 7.948], [0.646, 12.551, 6.67], [4.454, 13.451, 2.117], [13.151, 11.831, 11.995], [5.269, 1.951, 8.495], [9.867, 1.772, 0.843], [2.703, 5.173, 12.758], [2.232, 3.074, 3.503], [6.32, 9.907, 3.863], [2.452, 8.726, 10.674], [9.662, 6.575, 0.523], [10.586, 8.899, 12.18], [8.005, 3.606, 13.938], [6.417, 7.727, 0.852], [10.611, 3.02, 6.552], [11.613, 5.088, 1.063], [1.317, 4.698, 5.15], [12.702, 5.475, 5.023], [9.437, 11.824, 12.12], [3.259, 6.156, 5.603], [11.264, 10.868, 10.708], [8.033, 4.86, 1.454], [0.22, 3.515, 10.729], [10.017, 3.709, 2.457], [13.562, 12.961, 3.551], [14.5, 13.018, 1.141]], "Ge": [[12.043, 12.6, 0.315], [8.032, 9.517, 6.67], [2.875, 6.292, 10.526], [8.254, 13.386, 10.543], [4.522, 9.85, 7.233], [5.739, 10.223, 9.439]], "Te": [[11.391, 2.629, 13.507], [8.05, 8.129, 2.907], [4.37, 12.237, 6.212], [10.774, 10.659, 1.558], [8.898, 5.958, 12.671], [0.999, 14.196, 4.538], [5.667, 4.264, 12.942], [12.221, 3.129, 10.271], [6.443, 0.451, 4.974], [9.414, 13.21, 3.461], [4.93, 5.677, 3.673], [1.171, 8.783, 12.942], [7.577, 1.1, 11.599], [2.046, 13.972, 12.896], [7.202, 4.741, 6.634], [9.967, 14.287, 8.81], [1.2, 10.86, 1.223], [11.439, 13.997, 5.644], [7.602, 9.442, 13.859], [7.967, 12.159, 6.193], [13.738, 0.995, 13.334], [1.837, 8.258, 4.762], [13.842, 7.857, 9.968], [3.044, 11.57, 3.563], [7.444, 11.803, 0.637], [1.458, 6.43, 1.464], [2.02, 8.969, 7.429], [11.65, 6.639, 11.333], [14.595, 2.987, 2.12], [4.534, 9.15, 2.108], [4.802, 12.316, 14.41], [11.464, 0.062, 2.106], [1.365, 3.006, 7.173], [5.82, 12.83, 9.752], [6.473, 1.292, 0.599], [13.537, 14.346, 7.577], [8.16, 9.24, 9.266], [0.08, 4.927, 12.899], [12.045, 8.294, 7.555], [0.825, 5.464, 8.91], [0.254, 11.451, 10.011], [5.248, 6.113, 9.479], [12.121, 8.978, 14.337], [14.009, 10.847, 5.112], [4.013, 1.42, 6.218], [12.381, 6.904, 2.851], [10.167, 8.869, 5.357], [4.844, 9.192, 11.685], [8.871, 3.105, 10.109], [6.532, 2.505, 3.136], [2.452, 0.283, 1.375], [3.368, 2.147, 10.32], [1.517, 13.922, 10.042], [12.837, 2.922, 4.223]]}}, "run_times": ["melt and quench on a learned NEP in LAMMPS, and an anneal on PET-MAD-S 1.6, 6 runs (98 to 102 atoms): 695 to 932 s each on 4 vCPUs (AMD EPYC, Intel Xeon).", "r²SCAN+rVV10 relaxation in VASP, 6 runs (98 to 102 atoms): 860 to 1,870 s each on 16 vCPUs (AMD EPYC, Intel Xeon).", "r²SCAN response to a field in VASP, 3 runs (98 to 102 atoms): 2,110 to 3,707 s each on 16 vCPUs (AMD EPYC, Intel Xeon).", "r²SCAN+rVV10 force constants in VASP, 3 runs (98 to 102 atoms): 451 to 1,111 s each on 16 vCPUs (AMD EPYC, Intel Xeon).", "r²SCAN+rVV10 elastic constants in VASP, 6 runs (98 to 102 atoms): 916 to 2,270 s each on 16 vCPUs (AMD EPYC, Intel Xeon).", "HSE06 levels in VASP, 4 runs (98 to 102 atoms): 221 to 264 s each on 16 vCPUs (AMD EPYC, Intel Xeon).", "r²SCAN optical spectrum in VASP, 4 runs (98 to 102 atoms): 525 to 979 s each on 16 vCPUs (AMD EPYC, Intel Xeon).", "r²SCAN response to a field in VASP, with no result: 7,334 s on 16 vCPUs (AMD EPYC)."]}